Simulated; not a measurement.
{"formula": "C7H10Cl3NO4", "space_group": "P3_1", "property": "spin–orbit splittings at the band edges", "method": {"name": "r²SCAN with spin–orbit coupling", "program": "dft", "known_error": "In our tests on 11 semiconductors with no atom heavier than tellurium, r²SCAN's split-off energies were typically 5% under the measured ones (in Carrier and Wei, arXiv:cond-mat/0403409), while its gaps are usually too narrow, and its spin splittings have had only one test against measurement (Sakano et al., arXiv:1205.3005)."}, "notes": ["The bands, and so the gap, were made self-consistent with spin–orbit coupling, with no atom moved.", "Coordinates of k are in the reciprocal axes of the conventional cell.", "The remaining notes are on the crystal's structure and ground state.", "In a crystal of molecules, the gap in r²SCAN+rVV10 was typically 35 to 45% narrower than by G₀W₀ in our tests."], "structure": {"cell": {"a": 9.617, "c": 9.944}, "sites": [["C", "3a", 0.0194, 0.2444, 0], ["C", "3a", 0.0454, 0.305, 0.514], ["C", "3a", 0.0579, 0.5083, 0.9503], ["C", "3a", 0.1359, 0.4237, 0.0222], ["C", "3a", 0.3655, 0.1387, 0.2169], ["C", "3a", 0.3783, 0.1447, 0.6696], ["C", "3a", 0.4332, 0.1953, 0.8131], ["H", "3a", 0.0379, 0.2052, 0.9022], ["H", "3a", 0.029, 0.169, 0.0767], ["H", "3a", 0.062, 0.6066, 1.0074], ["H", "3a", 0.1073, 0.5517, 0.8508], ["H", "3a", 0.1479, 0.4514, 0.1295], ["H", "3a", 0.206, 0.7448, 0.649], ["H", "3a", 0.3526, 0.2306, 0.9792], ["H", "3a", 0.3678, 0.2386, 0.6175], ["H", "3a", 0.4979, 0.1416, 0.4983], ["H", "3a", 0.6136, 0.1903, 0.6349], ["O", "3a", 0.3313, 0.2235, 0.8788], ["O", "3a", 0.3671, 0.2357, 0.1332], ["O", "3a", 0.4406, 0.1691, 0.3244], ["O", "3a", 0.553, 0.2014, 0.8599], ["N", "3a", 0.4981, 0.1165, 0.5987], ["Cl", "3a", 0.0852, 0.1779, 0.4105], ["Cl", "3a", 0.1002, 0.4867, 0.4254], ["Cl", "3a", 0.1632, 0.3495, 0.6622]], "relaxed_in": "r²SCAN+rVV10", "starting_structure": "a measured one from the Crystallography Open Database"}, "values": {"r²SCAN_gap_without_the_coupling_eV": 4.42, "r²SCAN_gap_with_the_coupling_eV": 4.42, "valence_top_at": "near k = (0.33, 0.29, 0.37)", "conduction_bottom_at": "near k = (0.33, 0.29, 0.37)", "valence_spin_splitting_meV": 1, "conduction_spin_splitting_meV": 2}, "ground_state": {"method": "r²SCAN+rVV10", "program": "dft", "energy_above_hull_meV_per_atom": 226, "magnetic_order": "none"}, "notes_on_the_results": {"notes": ["Without the coupling, neither edge is a threefold level that lies clear of the other bands, so no split-off energy is given.", "Spins at the valence edge: the band's two branches lie within 1 meV of each other. The edge is a valley away from the k-points at which time reversal makes them meet, so it has no linear coefficient.", "Spins at the conduction edge: the band's two branches lie 2.4 meV apart. The edge is a valley away from the k-points at which time reversal makes them meet, so it has no linear coefficient."]}, "run_times": {"this_property": ["r²SCAN single point, 2 runs (75 atoms): 19 s (18 k-points) and 34 s (4×4×4 k-mesh) on 16 vCPUs (Intel Xeon).", "r²SCAN single point with band energies, 2 runs (75 atoms, 18 k-points): 31 s (bands at 9 k-points) and 54 s (bands at 38 k-points) on 16 vCPUs (Intel Xeon).", "r²SCAN+SOC single point with band energies (75 atoms, 18 k-points, with a search for the band edges over many further k-points): 3.1 min on 16 vCPUs (Intel Xeon).", "Together these used 86 vCPU-minutes."]}}